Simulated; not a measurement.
{"formula": "Cu2O(SeO3)2", "space_group": "Pba2", "property": "relaxed structure and formation energy", "method": {"name": "r²SCAN+rVV10", "program": "dft", "known_error": "On layered crystals in our tests, it missed measured formation enthalpies by 0.08 eV per atom and volumes by 1.9% on average. Its competing phases and elements may have used any of our builds. Put on one zero, their energies agreed within 0.13 meV per atom in nine of ten, but about one magnetic run in fifty ended in another state."}, "notes": ["A learned potential took the relaxation's first steps, and DFT finished it. No distortion of lower symmetry was looked for, except any that an order of spins or orbitals brings, so the crystal may be unstable against one.", "The hull is built from a list of measured and predicted phases of these elements, in the same method. Most of those were relaxed by a learned potential and then loosely by DFT, which in a few left the potential's cell as it was.", "In our tests the cohesive energies of 22 transition metals missed by 0.4 eV per atom on average, and a compound carries its elements' errors in proportion.", "A label such as O1 counts that element's sites, in the structure's order.", "The formation energy is relative to fcc Cu, trigonal Se and O₂ molecules.", "Our list of phases has no other structure of this formula, so none was compared.", "r²SCAN binds monovalent Cu in oxides too weakly against divalent Cu and the metal, by about 0.1 eV for each Cu atom in our test against measurement. So it makes Cu₂O unstable against CuO and Cu, though the real one is stable.", "r²SCAN+rVV10 puts Cu's and Ag's filled d levels too high, so such a compound's gap is typically 0.8 to 1.5 eV too narrow, and can close."], "caution": "Some of these results are doubtful; see the notes after them.", "values": {"formation_energy_eV_per_atom": -0.669, "energy_above_hull_meV_per_atom": 111, "cohesive_energy_eV_per_atom": 3.72, "band_gap_eV": 0.64, "gap_is_direct": true, "least_direct_gap_eV": 0.64, "density_g_per_cm3": 4.93, "volume_Å3_per_atom": 12.16, "magnetic_order": "none", "dimensions_of_bonding": 2, "is_polar": true, "nearest_neighbours_Å": {"Se–O": 1.71, "Cu–O": 1.81}, "neighbours": {"Cu": "4 O at 1.81 to 1.87 Å and 1 Cu at 2.82 Å [CuO₄ square]", "Se": "3 O (1 at 1.71, 1 at 1.73 and 1 at 1.74 Å) [SeO₃ trigonal pyramid]", "O1": "2 Cu at 1.81 Å (103° apart)", "O2": "1 Se at 1.74 Å and 1 Cu at 1.85 Å (Se–O–Cu 120°)", "O3": "1 Se at 1.73 Å and 1 Cu at 1.87 Å (Se–O–Cu 123°)", "O4": "1 Se at 1.71 Å and 1 Cu at 1.82 Å (Se–O–Cu 125°)"}, "lowest_mixture_of_other_formulas": [{"formula": "CuSeO4", "space_group": "Pnma", "share_of_atoms": 0.545, "formation_energy_eV_per_atom": -0.737, "structure_is_from": "the Materials Project"}, {"formula": "CuSeO3", "space_group": "Pbca", "share_of_atoms": 0.455, "formation_energy_eV_per_atom": -0.832, "structure_is_from": "the Materials Project"}], "energy_above_that_mixture_meV_per_atom": 111}, "structure": {"cell": {"a": 6.612, "b": 10.934, "c": 3.7}, "sites": [["Cu", "4c", 0.1839, 0.0654, 0], ["Se", "4c", 0.1012, 0.328, 0.2804], ["O", "2a", 0, 0, 0.6948], ["O", "4c", 0.0348, 0.2081, -0.0038], ["O", "4c", 0.1437, 0.6238, 0.3619], ["O", "4c", 0.1681, 0.426, 0.9408]], "relaxed_in": "r²SCAN+rVV10", "before_relaxation": {"source": "a guess, made by putting other elements into another crystal's structure, and relaxing or resizing it with learned potentials", "space_group": "Pba2", "cell": {"a": 6.765, "b": 10.879, "c": 3.916}, "sites": [["Cu", "4c", 0.1867, 0.0653, 0], ["Se", "4c", 0.0994, 0.3305, 0.2669], ["O", "2a", 0, 0, 0.7264], ["O", "4c", 0.0385, 0.2072, 0.008], ["O", "4c", 0.1397, 0.6221, 0.3404], ["O", "4c", 0.1698, 0.4249, 0.9371]]}}, "notes_on_the_results": {"notes": ["With a gap as narrow as this crystal's, r²SCAN+rVV10 can put the wrong valley lowest, as it does in Ge.", "Through its 4 O, Cu shares corners with 1 Cu (Cu–O–Cu 103°) and 3 Se. Through its 3 O, Se shares corners with 3 Cu.", "The strongest bonds, judged by their lengths, form layers, and the shortest contact between those is Cu–O at 2.70 Å.", "No lower state came from starting with parallel or opposed spins.", "The band gap is direct, at the zone-boundary point k = (0, 0, 0.5). The valence bands are as high at a point near k = (0.14, 0, 0.5), to within 0.01 eV. Here k is in the reciprocal axes of the conventional cell."]}, "run_times": {"relaxation_and_ground_state": ["The learned potential PET-MAD, first guess at the structure, which DFT may not use (22 atoms): 24 s on 4 vCPUs (AMD EPYC).", "r²SCAN+rVV10 single point, 2 runs (22 atoms): 12 s (48 k-points, light settings) and 31 s (36 k-points, spin-polarised) on 4 vCPUs (AMD EPYC).", "r²SCAN+rVV10 single point, 2 runs (22 atoms): 11 s (48 k-points, spin-polarised, light settings) and 17 s (192 k-points) on 16 vCPUs (AMD EPYC).", "r²SCAN+rVV10 relaxation, 2 runs (22 atoms): 14 s (150 k-points, 2 steps) and 22 s (72 k-points, 8 steps) on 16 vCPUs (AMD EPYC).", "r²SCAN+rVV10 single point with band energies, 3 runs (22 atoms, 135 k-points): from 15 s (bands at 22 k-points) to 31 s (bands at 119 k-points) on 16 vCPUs (AMD EPYC), summing to 61 s.", "Together these used 38 vCPU-minutes."]}}